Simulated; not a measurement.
{"formula": "Ba(O2)3", "space_group": "C2/c", "property": "surface energy and band edges", "of": {"face": "(2 2 -1)", "termination": "2 O, with half a plane of O at 0.14 Å and O at 0.36 Å beneath it as cut"}, "method": {"name": "r²SCAN on a slab", "program": "dft"}, "notes": ["The cut isn't flat, but goes round some atoms.", "The cut breaks 12.7 Ba–O (2.67 to 3.07 Å) and 1.1 O–O (1.33 Å) bonds per nm², for the two new faces together.", "The slab is bare and stoichiometric. A learned potential (PET-OMat) chose its cut and starting positions, from which r²SCAN relaxed it, with its middle held.", "The remaining notes are on the crystal's structure and ground state.", "Where the moments lie on non-metals, the gap in r²SCAN can be far narrower than a hybrid functional's.", "r²SCAN can choose the wrong magnetic order, or give one to a crystal that really has none."], "caution": "Some of these results are doubtful; see the notes after them.", "values": {"surface_energy_J_per_m2": null, "ionisation_energy_eV": null, "electron_affinity_eV": null}, "structure": {"cell": {"a": 9.587, "b": 5.94, "c": 8.001, "beta": 91.49}, "sites": [["Ba", "4e", 0, 0.2202, 0.25], ["O", "8f", 0.0429, 0.4344, 0.9582], ["O", "8f", 0.1601, 0.0601, 0.533], ["O", "8f", 0.2083, 0.1531, 0.6643]], "relaxed_in": "r²SCAN", "starting_structure": "a calculated one from the Materials Project", "slab": {"atoms": 112, "thickness_A": 19.3, "surface_cell": {"a": 5.64, "b": 16.85, "gamma": 82.6}}}, "ground_state": {"method": "r²SCAN", "program": "dft", "energy_above_hull_meV_per_atom": 76, "magnetic_order": "ferromagnetic"}, "notes_on_the_results": {"notes": ["More than 3.5 Å below the face, neighbouring atoms move 0.7 Å against each other as the slab relaxes, so it may no longer be a piece of this crystal. So its figures are unreliable, and none is given as a value.", "The remaining notes are on the crystal's structure and ground state.", "Another structure of this formula, one from the Materials Project in space group Pbca, lies 5 meV per atom below the crystal."], "on_the_method": {"known_error": "None applies, since it gives no value."}}, "run_times": {"this_property": ["The learned potential PET-OMat, first guess at the structure, which DFT may not use (14 atoms): 15 s on 4 vCPUs (Intel Xeon).", "The learned potential PET-OMat, screening and relaxations of candidate slabs, 4 runs: from 2.5 min (at most 96 atoms, 1 face) to 13 min (at most 96 atoms, 15 faces) on 16 vCPUs (Intel Xeon), summing to 24 min.", "r²SCAN relaxation in a fixed cell, 13 runs (spin-polarised, cell with vacuum): from 10 min (42 atoms, 12 k-points, 13 steps) to 2.7 h (98 atoms, 20 k-points, 16 steps) on 16 vCPUs, summing to 16 h.", "r²SCAN relaxation in a fixed cell, 4 runs (spin-polarised, cell with vacuum): from 3.4 h (112 atoms, 21 k-points, 37 steps) to 5.5 h (112 atoms, 21 k-points, 29 steps) on 32 vCPUs (AMD EPYC), summing to 18 h.", "r²SCAN single point, 11 runs (spin-polarised): from 18 s (14 atoms, 140 k-points) to 40 min (112 atoms, 10 k-points, cell with vacuum) on 16 vCPUs, summing to 2.1 h.", "r²SCAN single point, 9 runs (spin-polarised, cell with vacuum): from 13 min (70 atoms, 40 k-points) to 2.3 h (112 atoms, 40 k-points) on 32 vCPUs, summing to 8.9 h.", "r²SCAN relaxation in a fixed cell, unconverged, 4 runs (70 atoms, spin-polarised, cell with vacuum): from 89 min (9 k-points, 50 steps) to 3.7 h (20 k-points, 50 steps) on 16 vCPUs (AMD EPYC), summing to 11 h.", "r²SCAN relaxation in a fixed cell, with its SCF unconverged (70 atoms, 9 k-points, spin-polarised, cell with vacuum, 4 steps): 26 min on 16 vCPUs (Intel Xeon).", "r²SCAN single point with band energies, 2 runs (spin-polarised, cell with vacuum): 20 min (98 atoms, 42 k-points, bands at 17 k-points) and 80 min (112 atoms, 40 k-points, bands at 22 k-points) on 32 vCPUs (AMD EPYC).", "r²SCAN single point with band energies, 2 runs (14 atoms, bands at 1 k-point, spin-polarised): 11 s (36 k-points) and 17 s (75 k-points) on 4 vCPUs (AMD EPYC).", "HSE06 single point with band energies (14 atoms, 36 k-points, bands at 4 k-points, spin-polarised): 2.0 min on 16 vCPUs (AMD EPYC).", "HSE06 single point, unfinished (70 atoms, 8 k-points, spin-polarised, cell with vacuum): 5.1 h on 32 vCPUs (AMD EPYC).", "Together these used 1563 vCPU-hours.", "These runs were for 6 cuts of its faces together."]}}